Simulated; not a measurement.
{"series": "Crystals of Sn with 1 ligand bound by 1 N, 1 ligand bound by 2 N", "what_changes": "the ligands, or the crystal's form", "about": "These values are gathered from the members' own records, and the series may have further members that aren't given here. A pair of members is compared in the methods that have both. The methods disagree on it if two put it in opposite orders, each by more than any stated margin, and it's otherwise too close to tell if one is within that margin. Signs are counted likewise. A percentage is null where the mean size is within the margin. Agreement between methods doesn't show that they're right.", "quantities": [{"quantity": "the static energy of sublimation, in kJ/mol", "methods_and_checks": ["Plane-wave PAW DFT in VASP 6.6.1, at 520 eV, without spin–orbit coupling. rev-vdW-DF2 relaxed the crystal, with its cell and in its starting symmetry unless a mode at Γ proved clearly unstable, and the free molecule. r²SCAN-D4, r²SCAN+rVV10 and, in all but the dearest crystals, PBE0-D4 are single points on those structures. The compound is taken to stay this crystal and to evaporate whole: melting, other crystal forms, the loss of a ligand and decomposition weren't calculated, so a value doesn't show that it can be sublimed. In a check against measurements, rev-vdW-DF2 met our marks for enthalpies and temperatures, but missed our mark for changes between like compounds. They're mostly halides, carbonyls, cyclopentadienyls and β-diketonates, with no amide or alkoxide. Some vibrations, single points and gases' shapes were redone after its first scores. On 69 measured crystals the enthalpy's mean error was 13% in rev-vdW-DF2, 13% in r²SCAN-D4, 19% in r²SCAN+rVV10 and 11% in PBE0-D4, with biases of +8%, +3%, +17% and +3%. Part of that is the measurements', as two of one compound differ by 13% on average, in the 39 that have several. In rev-vdW-DF2 the change between 92 like pairs was off by 14 kJ/mol (81% of its mean size), with the right sign in 40 of the 53 changes of 10 kJ/mol or more. On 29, the kelvins at which a measured pressure is reached were off by 8%, 12%, 8% and 12%, in that order of methods, and the pressures by a mean 1.0, 1.6, 1.0 and 1.7 powers of ten. For the 16 metal-organics, hypothetical packings included, log10 of the calculated pressure over the measured one averaged +1.2, +1.9, +0.1 and +2.4, and 9 M(acac)3's entropies of sublimation were 12 to 20% too high, which r²SCAN+rVV10's high enthalpies offset. Hypothetical packings were off by 24% in 25 enthalpies and 15% in 6 temperatures, in rev-vdW-DF2. The worst temperature, ZrBr4's, was off by -44%."], "members": [{"member": "Sn(hmds)(C7H11N2) (hmds is C[Si](C)(C)[N-][Si](C)(C)C; C7H11N2 is CN(C)Cc1ccc[n-]1) in P2_1/c, COD 7046171", "rev-vdW-DF2": 123.7, "r²SCAN-D4": 114.5, "r²SCAN+rVV10": 126.8, "PBE0-D4": 116.8}, {"member": "Sn(C10H21N2)(hmds) (C10H21N2 is CC(C)(C)N=CC[N-]C(C)(C)C; hmds is C[Si](C)(C)[N-][Si](C)(C)C) in P-1, COD 2014303", "rev-vdW-DF2": 132.2, "r²SCAN-D4": 118.3, "r²SCAN+rVV10": 135.5, "PBE0-D4": 113.5}], "agreement": {"margin": 2.0, "all methods": {"on_each_member's_sign": {"agree": 2, "disagree": 0}, "on_each_pair's_order": {"agree": 0, "disagree": 1}}, "r²SCAN-D4 against rev-vdW-DF2": {"on_each_member's_sign": {"agree": 2, "disagree": 0}, "on_each_pair's_order": {"agree": 1, "disagree": 0}, "mean_difference": -11.5, "mean_absolute_difference_as_percent_of_the_mean_size": 9.0, "mean_absolute_difference_in_changes_between_members_as_percent_of_their_mean_size": 55.3}, "r²SCAN+rVV10 against rev-vdW-DF2": {"on_each_member's_sign": {"agree": 2, "disagree": 0}, "on_each_pair's_order": {"agree": 1, "disagree": 0}, "mean_difference": 3.2, "mean_absolute_difference_as_percent_of_the_mean_size": 2.5, "mean_absolute_difference_in_changes_between_members_as_percent_of_their_mean_size": 2.4}, "PBE0-D4 against rev-vdW-DF2": {"on_each_member's_sign": {"agree": 2, "disagree": 0}, "on_each_pair's_order": {"agree": 0, "disagree": 1}, "mean_difference": -12.8, "mean_absolute_difference_as_percent_of_the_mean_size": 10.0, "mean_absolute_difference_in_changes_between_members_as_percent_of_their_mean_size": 138.8}}}]}